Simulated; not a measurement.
{"formula": "Ti3Ga0.25Ge0.75C2", "space_group": "P6_3/mmc", "property": "random alloy", "of": {"alloy": "Ti3Ga1-xGexC2", "x": 0.75}, "method": {"name": "r²SCAN on a special quasirandom cell of 96 atoms, at 0 K and without the entropy of mixing", "program": "The DFT code, and icet 4.0 for the arrangement", "known_error": "We have no test on such alloys, and in our tests on eight alloys of two metals, the mixing energy missed the measured or fitted one by 17 meV per atom on average, and by 48 in Cu–Au."}, "notes": ["In our tests two codes' mixing energies differed by up to 1.3 meV per atom, which here would be 0.04 eV in the interaction parameter.", "Neither end member was found to have moments, and the cell was calculated without spin.", "The cell holds only 4 Ga atoms, so it is a rough stand-in for a random alloy.", "The distances are means over each shared site's 12 nearest atoms."], "structure": {"cell": {"a": 3.088, "c": 17.892}, "sites": [["Ti", "2a", 0, 0, 0], ["Ti", "4f", "1/3", "2/3", 0.132], [{"Ga": 0.25, "Ge": 0.75}, "2b", 0, 0, 0.25], ["C", "4f", "1/3", "2/3", 0.5718]], "relaxed_in": "r²SCAN", "starting_structure": "one between the relaxed Ti3GaC2 and Ti3GeC2, both begun in the structure of Ti3GaC2, which is a calculated one from the Materials Cloud three-dimensional crystals database, as copied in the data set Massive Atomic Diversity"}, "values": {"mixing_energy_meV_per_atom": -6.6, "interaction_parameter_eV_per_shared_site": -0.212, "formation_energy_eV_per_atom": -0.952, "density_g_per_cm3": 5.38, "volume_Å3_per_atom": 12.31, "volume_above_vegards_law_percent": -0.1, "mean_nearest_neighbour_distances_Å": {"Ti–Ga": 2.77, "Ti–Ge": 2.76, "Ga–Ga": 3.05, "Ga–Ge": 3.06, "Ge–Ge": 3.11}}, "ground_state": {"method": "r²SCAN", "program": "dft", "energy_above_hull_meV_per_atom": 0}, "notes_on_the_results": {"notes": ["The mixing energy takes the end members on the cell's own k-points, and would be −6.6 meV per atom with them on their usual meshes. In our tests on small cells of metals, the k-points left errors of up to 4 meV per atom in the mixing energy.", "The structure is the supercell's average, in Ti3GaC2's symmetry, and the atoms lie up to 0.09 Å from its sites. A learned potential took the relaxation's first steps, and DFT finished it.", "The formation energy is relative to ω-Ti (lower in r²SCAN than its usual form), α-Ga, diamond Ge and graphite."]}, "run_times": {"this_property": ["r²SCAN single point, 5 runs (12 atoms): from 6 s (288 k-points, light settings) to 16 s (288 k-points, spin-polarised, light settings) on 4 vCPUs, summing to 49 s.", "r²SCAN relaxation (12 atoms, 288 k-points, 5 steps): 11 s on 4 vCPUs (Intel Xeon 6975P-C).", "r²SCAN single point with band energies (12 atoms, 507 k-points, bands at 153 k-points): 19 s on 4 vCPUs (Intel Xeon 6975P-C).", "The learned potential PET-MAD, first guess at the structure, which DFT may not use (12 atoms): 10 s on 4 vCPUs (AMD EPYC).", "r²SCAN single point, 7 runs (12 atoms): from 10 s (288 k-points, light settings) to 34 s (576 k-points) on 4 vCPUs (AMD EPYC), summing to 2.2 min.", "r²SCAN single point (96 atoms, 72 k-points): 4.4 min on 16 vCPUs (AMD EPYC).", "r²SCAN relaxation, 2 runs: 8 s (12 atoms, 432 k-points, 6 steps) and 5.8 min (96 atoms, 50 k-points, 4 steps) on 16 vCPUs (AMD EPYC).", "r²SCAN single point with band energies (12 atoms, 507 k-points, bands at 153 k-points): 7 s on 16 vCPUs (AMD EPYC).", "The learned potential PET-MAD, relaxations of the shaken end members, with the choice of their supercell (96 atoms): 64 s on 4 vCPUs (AMD EPYC).", "icet and the learned potential PET-MAD, search for a special quasirandom structure, and its relaxation to start DFT from (96 atoms): 56 s on 4 vCPUs (AMD EPYC).", "Together these used 3.2 vCPU-hours.", "Its runs, timed or not, include those on its pure end members."]}}